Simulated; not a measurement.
{"formula": "Co2FeAl", "space_group": "P4/mmm", "property": "orbital make-up of the electronic states", "method": {"name": "r²SCAN, with Löwdin's projections of the states", "program": "our DFT code", "known_error": "In our tests on 61 crystals, our DFT code and VASP agreed within 0.05 eV on a centre and 1 point on a share nine times in ten, but another choice of orbitals often changes a share by 10 to 60% of itself, and typically moves a centre by 0.1 eV, or by 0.3 for an early metal's d and 0.7 for a metal's p."}, "notes": ["Our DFT code projects the states on free atoms' orbitals, made orthogonal by Löwdin's method, and our own script averages over energy, so counts and shares are approximate.", "A shell's centre is the mean energy of the middle 80% of its filled states, over all its element's atoms, and its marks are the means around their 10% and 90% points. Its count includes its share of the bonds, so a formally empty shell has one too.", "Energies are from the Fermi level, and states are counted down to −12 eV, or −17 for Al 3p. A shell may have gaps between its marks, so its centre is a mean and needn't be a level. Weight in a distant band can pull a mark far out, and the centre too.", "Densities of states are of both spins, and are converged to about 5%, except beside narrow peaks and in dips. Those at the Fermi level are averaged over about 0.1 eV, so beside a steep edge they take in its tail.", "The rest of the states lies in shells that aren't named, such as most elements' outer s, or in no orbital, as between the atoms. Most metals' empty p shells aren't projected on, so their neighbours' counts and shares take in part of that weight.", "The remaining notes are on the crystal's structure and ground state.", "r²SCAN puts the magnetic metals Cr, Fe and Co too low in energy beside many of their compounds, so one that has been made can seem unstable, most of all where that element is among its competing phases.", "r²SCAN can give a metal moments that are too large, or that the real one lacks, and can choose the wrong order."], "structure": {"cell": {"a": 3.983, "c": 2.865}, "sites": [["Co", "2e", 0, 0.5, 0.5], ["Fe", "1a", 0, 0, 0], ["Al", "1c", 0.5, 0.5, 0]], "relaxed_in": "r²SCAN", "starting_structure": "a calculated one from the Open Quantum Materials Database"}, "values": {"filled_shells": {"Co 3d": {"electrons_per_atom": 7.9, "centre_eV": -2.02, "lower_mark_eV": -4.1, "upper_mark_eV": -0.6}, "Fe 3d": {"electrons_per_atom": 6.6, "centre_eV": -3.12, "lower_mark_eV": -5.0, "upper_mark_eV": -1.3}, "Al 3p": {"electrons_per_atom": 2.5, "centre_eV": -4.03, "lower_mark_eV": -7.2, "upper_mark_eV": -1.3}}, "states_at_the_fermi_level_per_eV_per_atom": 0.21, "mean_states_per_eV_per_atom_in_ranges_from_the_fermi_level": {"−1.5 to 0 eV": 1.12, "−0.3 to 0 eV": 0.34, "0 to 0.3 eV": 0.18, "0 to 1.5 eV": 0.44}, "shares_at_the_fermi_level_percent": {"Co 3d": 47, "Al 3p": 19, "Fe 3d": 10, "the rest": 24}, "states_at_the_fermi_level_per_eV_per_atom_of_its_element": {"Co 3d": 0.19, "Fe 3d": 0.084, "Al 3p": 0.16}}, "ground_state": {"method": "r²SCAN", "program": "our DFT code", "energy_above_hull_meV_per_atom": 31, "magnetic_order": "ferromagnetic"}, "notes_on_the_results": {"notes": ["Within 1.5 eV of the Fermi level the density of states, per eV and atom and averaged over about 0.1 eV, is highest (2.27) at the lower end of that range. Within 1.5 eV of the Fermi level it is lowest (0.18) at +0.20 eV.", "The remaining notes are on the crystal's structure and ground state.", "The crystal lies 31 meV per atom above another structure of this formula, one from the Materials Project in space group Fm-3m."]}, "run_times": {"this_property": ["Our DFT code, r²SCAN single point with density of states (4 atoms, 972 k-points, 6,647-point k-mesh for the density of states, spin-polarised): 64 s on 4 vCPUs (Intel Xeon)."]}}